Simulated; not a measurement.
{"formula": "TiV5Fe6", "space_group": "Cmmm", "property": "magnetic ground state among collinear orders", "method": {"name": "r²SCAN", "program": "dft", "known_error": "On metals of V to Ni other than oxides and halides in our tests, it told rightly whether a magnet has a net moment or is an antiferromagnet in 82 of 96, made strong magnets' net moments 14% too large on average, and gave moments to 13 of 22 that have no magnetic order. Its competing phases and elements may have used any of our builds. Put on one zero, their energies agreed within 0.13 meV per atom in nine of ten, but about one magnetic run in fifty ended in another state."}, "notes": ["The moments are spins alone, and a site's is that within a sphere whose radius is about 0.4 of its atom's shortest bond.", "A label such as V1 counts that element's sites, in the structure's order.", "The polarisation is averaged over about 0.1 eV.", "Moments that are too large can reverse the polarisation's sign, as they do in iron.", "r²SCAN puts the magnetic metals Cr, Fe and Co too low in energy beside many of their compounds, so one that has been made can seem unstable, most of all where that element is among its competing phases.", "In our tests r²SCAN made most magnetic metals' net moments too large, a few by over half. A weak moment can be several times too large, and even a large one may not be real."], "caution": "Some of these results are doubtful; see the notes after them.", "structure": {"cell": {"a": 4.169, "b": 12.517, "c": 5.899}, "sites": [["Ti", "2a", 0, 0, 0], ["V", "2d", 0, 0, 0.5], ["V", "4i", 0, 0.3329, 0], ["V", "4j", 0, 0.3333, 0.5], ["Fe", "4l", 0, 0.5, 0.2556], ["Fe", "8n", 0, 0.1689, 0.2528]], "relaxed_in": "r²SCAN", "starting_structure": "a calculated one from the Alexandria database"}, "values": {"magnetic_order": "ferrimagnetic", "kind_of_order_is_decided_in_this_method": true, "net_moment_μB_per_formula_unit": 4.37, "magnetisation_T": 0.33, "site_moments_μB": {"Ti": -0.76, "V1": -1.36, "V2": -1.4, "V3": -1.36, "Fe1": 2.34, "Fe2": 2.41}, "spin_polarisation_at_fermi_level_percent": 33, "list_of_orders": [{"order": "the ground state's order (spins opposed in all of the Fe2–V3 pairs at 2.52 Å, all of the Fe1–V1 pairs at 2.53 Å, none of the Fe1–Fe1 pairs at 2.89 Å and none of the Fe2–Fe2 pairs at 2.91 Å)", "energy_meV_per_magnetic_atom": 0}, {"order": "spins opposed in 3/4 of the Fe2–V3 pairs at 2.52 Å, all of the Fe1–V1 pairs at 2.53 Å, none of the Fe1–Fe1 pairs at 2.89 Å and half of the Fe2–Fe2 pairs at 2.91 Å", "energy_meV_per_magnetic_atom": 57}, {"order": "spins opposed in all of the Fe2–V3 pairs at 2.52 Å, half of the Fe1–V1 pairs at 2.53 Å, all of the Fe1–Fe1 pairs at 2.89 Å and none of the Fe2–Fe2 pairs at 2.91 Å", "energy_meV_per_magnetic_atom": 60}]}, "ground_state": {"method": "r²SCAN", "program": "dft", "energy_above_hull_meV_per_atom": 48}, "notes_on_the_results": {"notes": ["By their coarse meshes of k-points, the list's energies can be several meV off.", "Spins are opposed in all of the Fe2–V3 pairs at 2.52 Å and in all of the Fe1–V1 pairs at 2.53 Å.", "This is the lowest state found from 83 collinear starts. The list's distances and energies, per V or Fe atom, are from rougher runs with fewer k-points, on the structure relaxed from parallel spins. Some spins of a parallel start turned over by themselves, so there is no relaxed parallel state to compare with. The list leaves out further states, from +65 up."]}}